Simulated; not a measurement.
{"formula": "SrTa4O11", "space_group": "P6_322", "property": "lattice thermal conductivity", "of": {"temperature_K": 600}, "method": {"name": "the phonons' Boltzmann equation with three-phonon, four-phonon and isotope scattering, and wave-like tunnelling between branches, on forces from r²SCAN", "program": "The DFT code, phono3py 4.13 and FourPhonon 1.3, with our own scripts for the force constants", "known_error": "In our tests near 300 K, some in PBEsol, crystals that were too anharmonic for this method or had imaginary modes came out at 0.3 to 4 times the measured value."}, "notes": ["Wavevectors q are in the reciprocal axes of the conventional cell.", "The values leave out spin–orbit coupling.", "The remaining notes are on the crystal's structure and ground state.", "In a wide-gap oxide of Ti, V, Nb, Ta, Mo or W, the gap in r²SCAN is typically 0 to 15% below the measured edge of absorption, by our tests.", "With spin–orbit coupling a gap in r²SCAN is usually too narrow, so it needn't be nearer the real one than the gap without."], "caution": "Some of these results are doubtful; see the notes after them.", "values": {"conductivity_W_per_m_K": null}, "structure": {"cell": {"a": 6.263, "c": 12.356}, "sites": [["Sr", "2c", "1/3", "2/3", 0.25], ["Ta", "2d", "1/3", "2/3", 0.75], ["Ta", "6g", 0.6433, 0, 0], ["O", "4f", "1/3", "2/3", 0.0342], ["O", "6g", 0.2448, 0, 0], ["O", "12i", 0.0624, 0.4344, 0.6542]], "relaxed_in": "r²SCAN", "starting_structure": "a measured one from the Crystallography Open Database"}, "ground_state": {"method": "r²SCAN", "program": "dft", "energy_above_hull_meV_per_atom": 0, "magnetic_order": "none"}, "notes_on_the_results": {"notes": ["The conductivity isn't settled, since at 600 K the calculated widths of its phonons are on average 10.3% of their frequencies, and we trust this perturbation theory only up to 8%. Without four-phonon scattering, whose calculated rates are unsure once they are so high, the mean width would be 6.3%. The fitted force constants give no imaginary phonon.", "The solution itself came to 1.59 W/(m K), as a mean over directions. That and the figures below may be far off, and count as no values. In our tests, crystals that were too anharmonic mostly came out at 0.4 to 0.9 times their measured conductivities, but CuI at 4 times. The force constants were fitted to the forces in 46 randomly displaced supercells, with Born charges found by perturbation theory with r²SCAN.", "By direction, the solution came to 1.32 W/(m K) in the plane of a and b, and 2.11 along c.", "The heat capacity is 2.90 MJ/(m³ K). In displacements as large as classical thermal motion's, the cubic forces are 18% of the harmonic ones. The strongest bonds set that figure, which says little of a loosely held atom. Over all the modes, most of which carry little heat, the phonons' widths are on average 10.3% of their frequencies, and would be 6.3% without four-phonon scattering. Four-phonon collisions make 27% of the scattering of those that carry the heat.", "Half of the heat is carried by phonons below 61 cm⁻¹, and nine tenths below 357, in a spectrum that reaches 906. Half is carried by free paths of over 4.4 nm, in modes that hold 0.40% of the heat capacity. Half is carried by phonons that are faster than 2.9 km/s, and half by those that live longer than 1.9 ps. These medians follow whichever modes still carry the heat, so more scattering can raise them.", "By frequency, in steps of 100 cm⁻¹ from zero, the shares of the heat are 65, 18, 4, 4, 3 and 2%, with 4% above 600. By branch, counted from the lowest at each wavevector, the first 6 carry 10, 30, 6, 4, 13 and 1%, and the other 90 together 36%.", "These are the 8 modes with the largest shares of the heat on this mesh of 147 wavevectors, each with its number of equivalent wavevectors, its frequency, speed and lifetime, and their joint share: branch 2 at q = (1/7, 0, 0), ×6, 30 cm⁻¹, 3.3 km/s, 15 ps, 16.2%; branch 5 at q = (0, 0, 1/3), ×2, 62 cm⁻¹, 6.5 km/s, 5.4 ps, 9.6%; branch 2 at q = (0, 0, 1/3), ×2, 32 cm⁻¹, 3.5 km/s, 17 ps, 8.6%; branch 1 at q = (0, 0, 1/3), ×2, 29 cm⁻¹, 2.9 km/s, 20 ps, 7.0%; branch 3 at q = (1/7, 0, 0), ×6, 44 cm⁻¹, 4.1 km/s, 2.0 ps, 3.3%; branch 2 at q = (1/7, 0, 1/3), ×12, 40 cm⁻¹, 2.5 km/s, 2.2 ps, 2.6%; branch 5 at q = (1/7, 0, 1/3), ×12, 75 cm⁻¹, 4.8 km/s, 0.58 ps, 2.5%; branch 3 at q = (1/7, 1/7, 1/3), ×12, 54 cm⁻¹, 2.0 km/s, 2.2 ps, 1.4%. The modes nearest Γ also stand for the longer waves that the mesh misses, so their shares, and those of the lowest frequencies, depend on the mesh. The four-phonon rates are sampled at random, so the lifetime and share of a mode that is scattered mostly that way can be far off.", "It would be 26% higher without four-phonon scattering, 1% higher with one isotope of each element, and the same by relaxation times, which treat every collision as resisting the flow. Tunnelling between modes gives 56% of it, or 0.90 W/(m K), which is left out of the shares of the heat above. Tunnelling isn't calculated again for any figure in grains, with one isotope or without four-phonon scattering. Our own correction for the longest sound waves, which phono3py's mesh samples poorly, gives 10% of the conductivity. In grains of 100 nm, whose walls scatter every phonon, it is 1.46 W/(m K), or 92% as much.", "At 600 K its phonons are strongly damped. Heat then also shifts their frequencies, which is left out, and can change the value by a third or more.", "A separate calculation of its harmonic spectrum, by frozen waves, found no imaginary mode at its own wavevectors."]}, "run_times": {"this_property": ["Drawing of randomly displaced supercells: 2 s on 4 vCPUs (Intel Xeon).", "r²SCAN single point, 48 runs: from 6 s (96 atoms, 2 k-points) to 89 s (160 atoms, 6 k-points) on 16 vCPUs, summing to 16 min.", "r²SCAN single point, 2 runs (128 atoms, 1 k-point): 28 s each on 4 vCPUs (AMD EPYC).", "r²SCAN DFPT permittivity and Born charges with their ground state (32 atoms, 32 k-points, 32-point k-mesh for the density and further k-points of its own for the field's response): 18 s on 16 vCPUs (AMD EPYC).", "phono3py and FourPhonon, phonon Boltzmann transport with three-phonon scattering and randomly sampled four-phonon processes, after a fit of force constants to given forces (32 atoms, 147 three-phonon q-points): 7.6 min on 16 vCPUs (AMD EPYC).", "Together these used 6.4 vCPU-hours."]}}